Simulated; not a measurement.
{"material": "Ni₂In with Pt on 3 of 16 Ni sites and Sn on 1 of 8 In sites", "family": "alloyed compounds of solder joints and wire bonds", "design": {"compound": "Ni2In", "pad_additive": "Pt", "pad_percent": 20, "solder_additive": "Sn", "solder_percent": 10}, "formula": "Ni13Pt3In7Sn", "started_from": "a measured structure of the plain compound (source paper unknown; Crystallography Open Database 7063465)", "space_group_of_that_start": "P6_3/mmc", "method": "r²SCAN, at 0 K, with the cell and atoms relaxed and without spin–orbit coupling", "check_against_measurements": {"summary": "For plain compounds the change of volume passed its check against diffraction, where differences between two missed by 1.6 percentage points (root mean square, 106 crystals), or 2.1 for those of Fe and Co (19). So did an additive's effect on it in alloys without Fe or Co, missing by 0.8 in 10 series. The heat was compared with calorimetry on 52 crystals, and on 11 additions, whose effects it missed by 3.7 kJ for each mole of atoms, against a bar of 2.5, and the energy above rivals is unchecked.", "properties": {"change of volume": {"bar": "missed, with an error in an additive's effect of 1.01 percentage points in alloys with Fe or Co, the only ones that missed, against a bar of 1 and 1.7 for predicting no change", "least_change_taken_as_resolved": "2.2 percentage points"}, "heat of reaction": {"bar": "missed, with an error in a change of 11 kJ for each mole of atoms, against a bar of 8 and 27 for predicting no change", "least_change_taken_as_resolved": "11.1 kJ/mol of atoms"}}}, "warnings": "The compound is in the lowest of the ordered structures that were tried, which isn't always the one that is known, and it may form only when hot or under pressure. Most measured compounds of Cu, Ni, Fe and Co give out more heat than is calculated, so a positive heat needn't mean that one doesn't form. The rivals are the elements and a list of binary compounds, calculated in the same way, with no solid solutions or ternary compounds. Phonons aren't tested.", "volume_change_on_forming_from_the_solid_elements_percent": -14.47, "heat_of_formation_kJ_per_mole_of_atoms": -15.55, "energy_above_its_rivals_kJ_per_mole_of_atoms": 10.91, "rivals_lowest_mixture_by_shares_of_the_atoms": {"Ni": 0.437, "Ni3Sn2": 0.104, "NiIn": 0.083, "PtIn2": 0.375}, "largest_move_of_an_atom_on_relaxing_angstrom": 0.48, "largest_strain_of_the_cells_shape_percent": 1.8, "passes_the_test_of_stability": true, "test_of_stability": "On relaxing, no atom moves by over 0.6 Å and the cell's shape strains by at most 12%. The crystal also lies at most 5 kJ for each mole of atoms above its rivals, or, if the compound without additives already lies above its own rivals, at most 5 kJ more than that.", "volume_cubic_angstrom_per_atom": 14.043, "density_g_per_cm3": 11.188, "structure_before_relaxing": {"cell_angstrom": [[5.2631, -4.3036, 0.0], [5.2631, 4.3036, 0.0], [-5.2631, 0.0, 7.454]], "symbols": ["Ni", "Ni", "Ni", "Ni", "In", "In", "Ni", "Pt", "Ni", "Ni", "In", "In", "Ni", "Pt", "Ni", "Ni", "In", "In", "Ni", "Pt", "Ni", "Ni", "In", "Sn"], "fractional_positions": [[-0.0, -0.0, 0.0], [0.25, 0.25, 0.0], [0.29167, 0.29167, 0.33333], [0.20833, 0.70833, 0.16667], [0.54167, 0.54167, 0.33333], [0.95833, 0.45833, 0.16667], [0.5, 0.0, 0.5], [0.75, 0.25, 0.5], [0.79167, 0.29167, 0.83333], [0.70833, 0.70833, 0.66667], [0.04167, 0.54167, 0.83333], [0.45833, 0.45833, 0.66667], [0.5, 0.5, 0.0], [0.75, 0.75, 0.0], [0.79167, 0.79167, 0.33333], [0.70833, 0.20833, 0.16667], [0.04167, 0.04167, 0.33333], [0.45833, 0.95833, 0.16667], [-0.0, 0.5, 0.5], [0.25, 0.75, 0.5], [0.29167, 0.79167, 0.83333], [0.20833, 0.20833, 0.66667], [0.54167, 0.04167, 0.83333], [0.95833, 0.95833, 0.66667]]}, "structure_after_relaxing": {"cell_angstrom": [[5.3068, -4.3094, -0.0706], [5.3068, 4.3094, -0.0706], [-5.4077, -0.0, 7.4406]], "symbols": ["Ni", "Ni", "Ni", "Ni", "In", "In", "Ni", "Pt", "Ni", "Ni", "In", "In", "Ni", "Pt", "Ni", "Ni", "In", "In", "Ni", "Pt", "Ni", "Ni", "In", "Sn"], "fractional_positions": [[0.00455, 0.00455, -0.01084], [0.2469, 0.2469, -0.00824], [0.31789, 0.31789, 0.31135], [0.17135, 0.65792, 0.16915], [0.5689, 0.5689, 0.32737], [0.92089, 0.4262, 0.17253], [0.50884, 0.0016, 0.5122], [0.74993, 0.25655, 0.50493], [0.81993, 0.31229, 0.84274], [0.69925, 0.69925, 0.66581], [0.06534, 0.55991, 0.84037], [0.44033, 0.44033, 0.65936], [0.49318, 0.49318, -0.00957], [0.74848, 0.74848, -0.004], [0.82683, 0.82683, 0.33432], [0.65792, 0.17135, 0.16915], [0.06815, 0.06815, 0.32311], [0.4262, 0.92089, 0.17253], [0.0016, 0.50884, 0.5122], [0.25655, 0.74993, 0.50493], [0.31229, 0.81993, 0.84274], [0.18823, 0.18823, 0.65946], [0.55991, 0.06534, 0.84037], [0.94651, 0.94651, 0.66803]]}, "additives_sites": "One ordered arrangement, the lowest that the learned potential PET-MAD found on relaxing candidates. It also gave the starting volume.", "run_times": ["search of arrangements with the learned potential PET-MAD (24 atoms): 76 s on 16 vCPUs (Intel Xeon).", "r²SCAN relaxation of the cell, 2 runs (24 atoms): 602 to 4,523 s each on 16 vCPUs (AMD EPYC, Intel Xeon).", "r²SCAN bands in the DFT code (24 atoms): 184 s on 16 vCPUs (Intel Xeon)."]}